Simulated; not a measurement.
{"formula": "Eu3S4", "space_group": "I-43d", "property": "magnetic order and moments", "units": {"net spin moment": "μB per formula unit", "spin moment of Eu": "μB"}, "notes": ["An atom's calculated moment is the spin within a sphere whose radius is about 0.4 of its shortest bond. That isn't what is measured: in an ionic crystal it leaves out part of the ion's spin, a tenth in one test. So no difference from a measured moment is worked out.", "The measured volume is a single paper's, mostly at room temperature, and other papers' can differ from it by 1 or 2%.", "A ground state's magnetic order is among collinear orders.", "A ground state's net spin moment is of the spins alone.", "A ground state's spin moment of Eu is of the spin within an atomic sphere.", "A hybrid's magnetic order is among a few collinear orders from r²SCAN's search.", "The starting structure is a measured one from the Crystallography Open Database, with 14 atoms in the primitive cell.", "Each ground state has the lowest of a few collinear magnetic orders, which needn't be the real crystal's.", "A method without structure_from relaxed the crystal itself. Its time sums all of its runs on this crystal, with any search of magnetic orders. A method with structure_from starts from that ground state, whose runs its time leaves out, and so does one with relaxed_again_from, which then relaxes the crystal by its own method. Runs on elements and free atoms, which many crystals share, are mostly left out too. Machines differ, so like runs' times can differ severalfold. K-points are counted before symmetry."], "notes_on_several_methods": [{"methods": ["LDA", "AM05", "BLYP", "PBE", "PBEsol", "revPBE", "RPBE", "BEEF-vdW", "optB86b-vdW", "optB88-vdW", "PBE+D3", "rev-vdW-DF2", "revPBE+D3", "rVV10", "vdW-DF-cx", "vdW-DF2", "vdW-DF3-opt2", "LAK", "r²SCAN", "r²SCAN+D3", "r²SCAN+D4", "r²SCAN+rVV10"], "note": "The ground state's runs didn't search the filling of the open d or f shell, so a state of lower energy, perhaps with a gap, may have been missed."}], "calculated": {"the local density approximation": [{"method": "LDA", "program": "our DFT code", "values": {"magnetic order": "ferromagnetic", "net spin moment": 19.0, "spin moment of Eu": 6.39}, "volume_above_measured_percent": -7.6, "vCPU_hours": 1.3, "longest_run": "Our DFT code, LDA relaxation (28 atoms, 5×5×5 k-mesh, spin-polarised, 4 steps): 76 s on 16 vCPUs (AMD EPYC)"}], "GGAs": [{"method": "AM05", "program": "VASP 6.6.1", "values": {"magnetic order": "ferromagnetic", "net spin moment": 19.0, "spin moment of Eu": 6.41}, "volume_above_measured_percent": -3.8}, {"method": "BLYP", "program": "our DFT code", "values": {"magnetic order": "ferromagnetic", "net spin moment": 19.0, "spin moment of Eu": 6.46}, "volume_above_measured_percent": 9.1, "vCPU_hours": 1.2, "longest_run": "Our DFT code, BLYP relaxation (14 atoms, 7×7×7 k-mesh, spin-polarised, 5 steps): 64 s on 16 vCPUs (Intel Xeon)"}, {"method": "PBE", "program": "VASP 6.6.1", "values": {"magnetic order": "ferromagnetic", "net spin moment": 19.0, "spin moment of Eu": 6.43}, "volume_above_measured_percent": 1.6}, {"method": "PBE", "program": "our DFT code", "values": {"magnetic order": "ferromagnetic", "net spin moment": 19.0, "spin moment of Eu": 6.44}, "volume_above_measured_percent": 1.5, "vCPU_hours": 1.3, "longest_run": "Our DFT code, PBE single point (28 atoms, 128 k-points, spin-polarised): 51 s on 16 vCPUs (AMD EPYC)"}, {"method": "PBEsol", "program": "our DFT code", "values": {"magnetic order": "ferromagnetic", "net spin moment": 19.0, "spin moment of Eu": 6.41}, "volume_above_measured_percent": -4.4, "vCPU_hours": 1.9, "longest_run": "Our DFT code, PBEsol single point (28 atoms, 150 k-points, spin-polarised): 1.7 min on 16 vCPUs (AMD EPYC)"}, {"method": "PBEsol", "program": "VASP 6.6.1", "values": {"magnetic order": "ferromagnetic", "net spin moment": 19.0, "spin moment of Eu": 6.4}, "volume_above_measured_percent": -4.5}, {"method": "revPBE", "program": "our DFT code", "values": {"magnetic order": "ferromagnetic", "net spin moment": 19.0, "spin moment of Eu": 6.46}, "volume_above_measured_percent": 4.8, "vCPU_hours": 1.3, "longest_run": "Our DFT code, revPBE relaxation (14 atoms, 7×7×7 k-mesh, spin-polarised, 4 steps): 49 s on 16 vCPUs (AMD EPYC)"}, {"method": "RPBE", "program": "our DFT code", "values": {"magnetic order": "ferromagnetic", "net spin moment": 19.0, "spin moment of Eu": 6.46}, "volume_above_measured_percent": 6.2, "vCPU_hours": 1.1, "longest_run": "Our DFT code, RPBE single point (14 atoms, 7×7×7 k-mesh, spin-polarised): 46 s on 16 vCPUs (Intel Xeon)"}], "GGAs with dispersion forces": [{"method": "BEEF-vdW", "program": "VASP 6.6.1", "values": {"magnetic order": "ferromagnetic", "net spin moment": 19.0, "spin moment of Eu": 6.52}, "volume_above_measured_percent": 5.5}, {"method": "optB86b-vdW", "program": "VASP 6.6.1", "values": {"magnetic order": "ferromagnetic", "net spin moment": 19.0, "spin moment of Eu": 6.43}, "volume_above_measured_percent": -1.2}, {"method": "optB88-vdW", "program": "VASP 6.6.1", "values": {"magnetic order": "ferromagnetic", "net spin moment": 19.0, "spin moment of Eu": 6.45}, "volume_above_measured_percent": 1.1}, {"method": "PBE+D3", "program": "our DFT code", "values": {"magnetic order": "ferromagnetic", "net spin moment": 19.0, "spin moment of Eu": 6.42}, "volume_above_measured_percent": -2.8, "vCPU_hours": 1.7, "longest_run": "Our DFT code, PBE+D3 relaxation (28 atoms, 5×5×5 k-mesh, spin-polarised, 4 steps): 88 s on 16 vCPUs (AMD EPYC)"}, {"method": "rev-vdW-DF2", "program": "VASP 6.6.1", "values": {"magnetic order": "ferromagnetic", "net spin moment": 19.0, "spin moment of Eu": 6.43}, "volume_above_measured_percent": -0.9}, {"method": "revPBE+D3", "program": "our DFT code", "values": {"magnetic order": "ferromagnetic", "net spin moment": 19.0, "spin moment of Eu": 6.42}, "volume_above_measured_percent": -3.7, "vCPU_hours": 1.8, "longest_run": "Our DFT code, revPBE+D3 relaxation (28 atoms, 5×5×5 k-mesh, spin-polarised, 4 steps): 1.8 min on 16 vCPUs (Intel Xeon)"}, {"method": "rVV10", "program": "VASP 6.6.1", "values": {"magnetic order": "ferromagnetic", "net spin moment": 19.0, "spin moment of Eu": 6.42}, "volume_above_measured_percent": 2.8}, {"method": "vdW-DF-cx", "program": "VASP 6.6.1", "values": {"magnetic order": "ferromagnetic", "net spin moment": 19.0, "spin moment of Eu": 6.42}, "volume_above_measured_percent": -3.0}, {"method": "vdW-DF2", "program": "VASP 6.6.1", "values": {"magnetic order": "ferromagnetic", "net spin moment": 19.0, "spin moment of Eu": 6.48}, "volume_above_measured_percent": 11.3}, {"method": "vdW-DF3-opt2", "program": "VASP 6.6.1", "values": {"magnetic order": "ferromagnetic", "net spin moment": 19.0, "spin moment of Eu": 6.43}, "volume_above_measured_percent": -1.5}], "meta-GGAs": [{"method": "LAK", "program": "VASP 6.6.1", "values": {"magnetic order": "ferromagnetic", "net spin moment": 19.0, "spin moment of Eu": 6.48}, "volume_above_measured_percent": 6.5}, {"method": "r²SCAN", "program": "our DFT code", "values": {"magnetic order": "ferromagnetic", "net spin moment": 19.0, "spin moment of Eu": 6.47}, "volume_above_measured_percent": 1.7, "vCPU_hours": 3.5, "longest_run": "Our DFT code, r²SCAN relaxation (28 atoms, 128 k-points, spin-polarised, 5 steps): 4.4 min on 16 vCPUs (AMD EPYC)"}, {"method": "r²SCAN", "program": "VASP 6.6.1", "values": {"magnetic order": "ferromagnetic", "net spin moment": 19.0, "spin moment of Eu": 6.47}, "volume_above_measured_percent": 1.9}, {"method": "r²SCAN+D3", "program": "our DFT code", "values": {"magnetic order": "ferromagnetic", "net spin moment": 19.0, "spin moment of Eu": 6.47}, "volume_above_measured_percent": -0.2, "vCPU_hours": 3.4, "longest_run": "Our DFT code, r²SCAN+D3 single point (28 atoms, 128 k-points, spin-polarised): 2.6 min on 16 vCPUs (Intel Xeon)"}, {"method": "r²SCAN+D4", "program": "our DFT code", "values": {"magnetic order": "ferromagnetic", "net spin moment": 19.0, "spin moment of Eu": 6.47}, "volume_above_measured_percent": 0.6, "vCPU_hours": 2.5, "longest_run": "Our DFT code, r²SCAN+D4 relaxation (28 atoms, 128 k-points, spin-polarised, 4 steps): 1.9 min on 16 vCPUs (Intel Xeon)"}, {"method": "r²SCAN+rVV10", "program": "our DFT code", "values": {"magnetic order": "ferromagnetic", "net spin moment": 19.0, "spin moment of Eu": 6.46}, "volume_above_measured_percent": 0.1, "vCPU_hours": 3.0, "longest_run": "Our DFT code, r²SCAN+rVV10 relaxation (28 atoms, 128 k-points, spin-polarised, 4 steps): 2.3 min on 16 vCPUs (AMD EPYC)"}], "hybrid functionals": [{"method": "B3LYP", "program": "our DFT code", "qualified_as": {"magnetic order": "its energy against the other sort of order wasn't established"}, "values": {"magnetic order": "ferromagnetic", "net spin moment": 19.0, "spin moment of Eu": 6.42}, "volume_above_measured_percent": 12.7, "vCPU_hours": 164, "longest_run": "Our DFT code, r²SCAN+U single point, with its SCF unconverged (28 atoms, 54 k-points, spin-polarised, light settings): 3.7 h on 16 vCPUs (AMD EPYC)", "notes_on_the_results": {"notes": ["Its relaxed structure has space group R-3c, to within 0.1 Å."]}}, {"method": "HSE06", "program": "our DFT code", "qualified_as": {"magnetic order": "its energy against the other sort of order wasn't established"}, "values": {"magnetic order": "ferromagnetic", "net spin moment": 19.0, "spin moment of Eu": 6.38}, "volume_above_measured_percent": 1.4, "vCPU_hours": 679, "longest_run": "Our DFT code, HSE06 relaxation, unfinished (28 atoms, 16 k-points, spin-polarised): 10 h on 32 vCPUs (AMD EPYC)"}, {"method": "HSE06+D3", "program": "our DFT code", "qualified_as": {"magnetic order": "its energy against the other sort of order wasn't established"}, "values": {"magnetic order": "ferromagnetic", "net spin moment": 19.0, "spin moment of Eu": 6.36}, "volume_above_measured_percent": -4.0, "vCPU_hours": 490, "longest_run": "Our DFT code, HSE06+D3 relaxation, unfinished (28 atoms, 16 k-points, spin-polarised): 10 h on 32 vCPUs (AMD EPYC)"}, {"method": "HSEsol", "program": "our DFT code", "qualified_as": {"magnetic order": "its energy against the other sort of order wasn't established"}, "values": {"magnetic order": "ferromagnetic", "net spin moment": 19.0, "spin moment of Eu": 6.37}, "volume_above_measured_percent": -2.3, "vCPU_hours": 660, "longest_run": "Our DFT code, HSEsol relaxation, unfinished (28 atoms, 16 k-points, spin-polarised): 10 h on 32 vCPUs (AMD EPYC)"}, {"method": "PBE0", "program": "our DFT code", "qualified_as": {"magnetic order": "its energy against the other sort of order wasn't established", "net spin moment": "in its own antiferromagnetic order"}, "values": {"magnetic order": "antiferromagnetic", "net spin moment": 0.0, "spin moment of Eu": 6.37}, "volume_above_measured_percent": 1.3, "vCPU_hours": 200, "longest_run": "Our DFT code, r²SCAN+U single point, with its SCF unconverged (28 atoms, 54 k-points, spin-polarised, light settings): 3.7 h on 16 vCPUs (AMD EPYC)"}, {"method": "r²SCAN0", "program": "our DFT code", "qualified_as": {"magnetic order": "its energy against the other sort of order wasn't established", "net spin moment": "in its own antiferromagnetic order"}, "values": {"magnetic order": "antiferromagnetic", "net spin moment": 0.0, "spin moment of Eu": 6.41}, "volume_above_measured_percent": 1.6, "vCPU_hours": 189, "longest_run": "Our DFT code, r²SCAN+U single point, with its SCF unconverged (28 atoms, 54 k-points, spin-polarised, light settings): 3.7 h on 16 vCPUs (AMD EPYC)"}, {"method": "r²SCANh", "program": "our DFT code", "qualified_as": {"magnetic order": "its energy against the other sort of order wasn't established"}, "values": {"magnetic order": "ferromagnetic", "net spin moment": 19.0, "spin moment of Eu": 6.41}, "volume_above_measured_percent": 2.0, "vCPU_hours": 147, "longest_run": "Our DFT code, r²SCAN+U single point, with its SCF unconverged (28 atoms, 54 k-points, spin-polarised, light settings): 3.7 h on 16 vCPUs (AMD EPYC)"}]}, "without_a_value": [{"methods": ["r²SCAN in ABINIT"], "why": "It gave no result. It was stopped before it finished."}, {"methods": ["SCAN in VASP"], "why": "Our set-up doesn't run it."}, {"methods": ["revTPSS in VASP"], "why": "Our set-up doesn't run it."}, {"methods": ["MS2 in VASP"], "why": "Our set-up doesn't run it."}, {"methods": ["r²SCAN-L in VASP"], "why": "Our set-up doesn't run it."}, {"methods": ["OFR2 in VASP"], "why": "Our set-up doesn't run it."}, {"methods": ["linear response for U and V", "linear response for U and V in r²SCAN"], "why": "Our set-up doesn't run it: Linear response is set up here to give a U to the d shells of Sc to Cu, Y to Ag and Hf to Au, and this crystal has none of those."}]}